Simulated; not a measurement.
{"formula": "SrIrGa6", "space_group": "P4/mmm", "property": "phonon-limited electrical resistivity", "method": {"name": "Harmonic phonons and their coupling to the electrons by linear response in PBEsol, with spin–orbit coupling, and then the Boltzmann equation, whose result our own script scales to the converged plasma energy", "program": "dft", "known_error": "In our tests on 16 heavy metals it gave 0.6 to 1.3 times the measured resistivities, and typically 0.85 times."}, "notes": ["The mesh of phonons stands for a supercell 12 Å wide. The electrons' smearing of 0.4 eV, with which the phonons were calculated, can hide a weak charge-density wave. For the sums over the Fermi surface, the phonons and their coupling were interpolated onto a much denser mesh.", "The resistivity that is given without an axis is the inverse of the conductivity's mean over directions, the mean free path is a mean too, and the plasma energy a root mean square.", "In our tests on 19 superconductors, which were without spin–orbit coupling, λ in PBEsol missed the value inferred from experiment by a factor of 1.4 on average.", "It's in PBEsol since we don't run r²SCAN's linear response with spin–orbit coupling."], "caution": "Some of these results are doubtful; see the notes after them.", "values": {"resistivity_300K_microohm_cm": 25, "resistivity_by_axis_300K_microohm_cm": {"a": 22, "c": 38}, "resistivity_rise_300K_percent_per_K": 0.35, "resistivity_77K_microohm_cm": 4.8, "resistivity_of_8nm_wire_along_best_of_three_axes_300K_microohm_cm": 34, "current_weighted_mean_free_path_300K_nm": 6.7, "drude_lifetime_300K_fs": 7.9, "electronic_thermal_conductivity_by_wiedemann_franz_300K_W_per_m_K": 29, "plasma_energy_eV": 5.0, "plasma_energy_by_axis_eV": {"a": 5.4, "c": 4.0}, "root_mean_square_fermi_speed_1e6_m_per_s": 0.73, "states_of_both_spins_at_fermi_level_per_eV_per_atom": 0.34, "electron_phonon_coupling_lambda": 0.52, "transport_electron_phonon_coupling": 0.52, "phonon_energy_below_which_half_of_the_transport_coupling_lies_meV": 12, "phonon_energy_below_which_half_of_the_resistivity_at_77K_lies_meV": 9.7}, "structure": {"cell": {"a": 4.311, "c": 8.286}, "sites": [["Sr", "1a", 0, 0, 0], ["Ir", "1b", 0, 0, 0.5], ["Ga", "2h", 0.5, 0.5, 0.1493], ["Ga", "4i", 0, 0.5, 0.3345]], "relaxed_in": "r²SCAN", "starting_structure": "a calculated one from the Alexandria database"}, "ground_state": {"method": "r²SCAN", "program": "dft", "energy_above_hull_meV_per_atom": 16, "magnetic_order": "none"}, "notes_on_the_results": {"notes": ["The values aren't for the structure given, but for the one to which it relaxes again in PBEsol without spin–orbit coupling, where its volume is 1.4% smaller.", "In μΩ cm, the resistivity is 1207 times the transport coupling, λ_tr, over the square of the plasma energy in eV, times 0.97 for how fully 300 K excites the phonons, and times 1.02 for the rest: the current favours the states that scatter least, and the bands change within kT of the Fermi level. The rise with temperature and the value at 77 K are by Ziman's formula, which at 77 K lay 10 to 80% above the full Boltzmann equation in our tests.", "The wire is a square one along a, the best of three directions at right angles, whose walls scatter every electron diffusely. Wires in other directions may differ: in our two tests on cubic metals, they gave up to 7% more in NiAl, and about twice as much in ReO₃.", "The mean free path isn't scaled to the converged plasma energy, and its convergence with the mesh for the Fermi surface wasn't checked. With an eighth of the points on the mesh for the Fermi surface, the resistivity comes out within 1%, and the wire's differs by under 1%. The full mesh's density of states is within 3% of the converged one. The phonons' own mesh wasn't refined. At q = (0, 0, 0.5), q = (0.5, 0, 0.5) and q = (0.5, 0.5, 0.5) in the reciprocal axes of the cell that is given, where a distortion would double the primitive cell, the phonons are merely interpolated, so an instability there could be missed."]}, "run_times": {"this_property": ["PBEsol single point, 2 runs (8 atoms): 8 s (64 k-points) and 23 s (576 k-points) on 4 vCPUs (Intel Xeon).", "PBEsol relaxation (8 atoms, 294 k-points, 5 steps): 22 s on 4 vCPUs (Intel Xeon).", "PBEsol+SOC DFPT electron–phonon coupling with its ground state, Boltzmann resistivity and Eliashberg equations (8 atoms, 216 k-points, 8-point q-mesh, 4,096-point fine k- and q-mesh): 2.6 h on 60 vCPUs (Intel Xeon).", "Together these used 157 vCPU-hours."]}}